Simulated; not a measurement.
{"formula": "Mn3Zn", "space_group": "P4/mmm", "property": "electric field gradients and quadrupole couplings", "method": {"name": "r²SCAN", "program": "dft", "known_error": "In our tests on 74 crystals, none a known magnet or with a U, 83 quadrupole couplings lay typically 10% from the measured ones, but small ones can be far off, and in four salts with nearly degenerate d orbitals Fe's Mössbauer splittings were mostly 1.6 to 3 times too large."}, "notes": ["The gradients are for atoms at rest. Vzz is the tensor's principal value of largest size. A coupling is the size of eQVzz/h, for the isotope's tabulated quadrupole moment Q (Stone, IAEA, INDC(NDS)-0833, 2021). A site's number counts its element's sites in the structure's order.", "The gradients are those of the magnetic state, whose order, uneven filling of the orbitals or slight distortion can give a site a gradient or an asymmetry that the structure's symmetry forbids. Where it makes a site's atoms differ, the largest is given. An NQR line leaves out the hyperfine field of that order, which would split it.", "The remaining notes are on the crystal's structure and ground state.", "A non-collinear magnetic order, of which none was calculated, may be lower.", "r²SCAN can give a metal moments that are too large, or that the real one lacks, and can choose the wrong order.", "r²SCAN's large moments on Mn made several metals' volumes over 5% too large in our tests."], "caution": "Some of these results are doubtful; see the notes after them.", "values": {"sites": {"Mn1": {"Vzz_1e21_V_per_m2": -0.31, "asymmetry": 0.0, "Vzz_axis": "along c", "isotope": "55Mn", "quadrupole_coupling_size_MHz": 2.48, "highest_NQR_line_MHz": 0.745}, "Mn2": {"Vzz_1e21_V_per_m2": -0.5, "asymmetry": 0.0, "Vzz_axis": "along c", "isotope": "55Mn", "quadrupole_coupling_size_MHz": 3.97, "highest_NQR_line_MHz": 1.19}, "Zn": {"Vzz_1e21_V_per_m2": -0.76, "asymmetry": 0.0, "isotope": "67Zn", "quadrupole_coupling_size_MHz": 2.24, "highest_NQR_line_MHz": 0.672}}}, "structure": {"cell": {"a": 3.094, "c": 6.058}, "sites": [["Mn", "1a", 0, 0, 0], ["Mn", "2h", 0.5, 0.5, 0.2509], ["Zn", "1b", 0, 0, 0.5]], "relaxed_in": "r²SCAN", "starting_structure": "a calculated one from the Alexandria database"}, "ground_state": {"method": "r²SCAN", "program": "dft", "energy_above_hull_meV_per_atom": 5, "magnetic_order": "ferrimagnetic"}, "notes_on_the_results": {"notes": ["By Löwdin's projections, Mn1's d orbitals hold 5.58 electrons, and dxy + dx²−y² − (dxz + dyz)/2 − dz² is +0.01, with z along the axis of Vzz; Mn2's d orbitals hold 5.65 electrons, and dxy + dx²−y² − (dxz + dyz)/2 − dz² is 0.00, with z along the axis of Vzz. These counts move charge from anions to cations, so they compare only between sites with like neighbours, and to about 0.03 electron. A positive imbalance makes Vzz more positive, but uneven p orbitals, which aren't counted, often outweigh it.", "At Zn, a coarser mesh of k-points may change the gradient by up to a quarter, or by 0.04 × 10²¹ V/m² where it is small.", "The remaining notes are on the crystal's structure and ground state.", "The crystal's relaxation moved far from the starting structure.", "The crystal's relaxation began in space group Pmmm with 4 atoms in the primitive cell, and ended within 0.03 Å of the higher symmetry of space group P4/mmm."]}, "run_times": {"this_property": ["r²SCAN single point with electric field gradients, 2 runs (4 atoms, spin-polarised): 42 s (6,498 k-points) and 2.9 min (16,848 k-points) on 16 vCPUs (Intel Xeon).", "r²SCAN single point (4 atoms, 3,584 k-points, spin-polarised): 1.9 min on 4 vCPUs (Intel Xeon).", "Together these used 66 vCPU-minutes."]}}